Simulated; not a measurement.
{"material": "amorphous Ta₀.₇Ca₀.₃O₁.₂₅N₀.₅₃ on monolayer MoS₂", "family": "amorphous insulators on monolayer channels", "design": {"channel": "MoS2", "host": "Ta", "guest": "Ca", "share": 0.3, "nitrogen": 0.3}, "what": "one periodic stack of amorphous Ta₀.₇Ca₀.₃O₁.₂₅N₀.₅₃ and monolayer MoS₂, with two interfaces", "formula": "Ca12Mo12Ta28H8N22O53S24", "method": "A stack is periodic, with one perfect trigonal prismatic sheet of 12 formula units between the two faces of a film of the insulator. The film was melted and quenched alone by the learned potential PET-MAD, with every mass set to 25 u, and four hydrogens on each face, which extra anions balance (two H₂O in an oxide). Restraints kept it within 21 Å, the anions apart, and each hydrogen on an anion near its face. That potential, with D3's dispersion, laid the sheet on the film and set the stack's height. Then r²SCAN+rVV10 relaxed its atoms for up to about eight steps at Γ, and r²SCAN at one other k-point lined up the sheet and the film's middle by the potentials at their atoms. The insulator's edges are medians over 6 cells of the glass alone, which PET-MAD quenched and r²SCAN relaxed. They are from PBE0 with 1/ε∞ of exact exchange, in one snapshot of PET-MAD's zero-point and 300 K vibrations. The sheet is cut from the 2H crystal, as r²SCAN+rVV10 relaxes that. Its edges are the free sheet's in HSE06, each moved as spin–orbit coupling moves r²SCAN's. The code is our DFT code, but for the crystal, the spin–orbit shifts and the glass's ε∞, which are VASP's.", "check_against_measurements": {"summary": "This method failed its check, against 20 barriers for holes by photoemission on MoS₂ and WS₂ of one or more layers. A change of insulator was 1.31 eV off (root mean square), where 0.5 was allowed and predicting no change gives 1.28. The values were 1.0 eV off, and the worst, one each of TiO₂ and ZnO, 2.5 eV. Three changes of channel on silica were 0.95 eV off, against 0.57. Six conduction edges by internal photoemission were from 0.4 eV too low to 1.4 eV too high. These figures are from before hydrogen was tethered to the anions in the melt. The channel's gap, which the barrier for electrons subtracts, is unchecked, as are the density, the permittivity and the bonds.", "properties": {}}, "caveats": ["The barriers rest on the dipoles of the film's faces, which the potential and the assumed amount of hydrogen set, and the standard errors leave that out. The potential feels no long-range field, and nothing keeps a film unpolarised. So a stack's barriers are for the film's middle, between faces whose own can differ by 2 eV. An insulator that is grown on a sheet may meet it quite differently, and its screening of the sheet's gap isn't included.", "A stack has a gap if r²SCAN gives it over 0.3 eV at its one k-point. The others are averaged in, and the mean is unsound if they are the majority.", "By our own rule, a cell is partly crystallised if its cations' strongest Bragg peak is over half a perfect crystal's. Glassy ones have 0.15 to 0.4 of it, and some lie between.", "The hybrid's gaps of these glasses can miss those of real films by about 2 eV either way. Silica's is 9.9 eV against a measured 8.9 (Afanas'ev and Stesmans, 2000).", "The quick quench leaves defects in some films, such as molecules of water, or silicon with under four anions."], "this_stack": {"electron_barrier_ev": 1.732, "hole_barrier_ev": 0.376, "r2scan_gap_at_one_k_point_ev": 1.723}, "mean_of_all_stacks": {"electron_barrier_ev": 1.425, "hole_barrier_ev": 0.685, "percent_with_a_gap": 100.0}, "partly_crystallised": false, "strongest_bragg_peak_of_the_cations": 0.253, "closest_pair_across_without_hydrogen": {"atoms": "S–O", "angstrom": 2.88}, "hydrogens_on_no_anion": 0, "oxygens_with_two_or_more_hydrogens": 0, "quench_ps": 15.6, "structure_from_learned_potential": {"lattice_angstrom": [[11.0, 0.0, 0.0], [-5.5, 9.526, 0.0], [0.0, 0.0, 25.643]], "sites_fractional": [["Mo", 0.1636, 0.6566, 0.0534], ["S", 0.8319, 0.3253, 0.9908], ["S", 0.8298, 0.3226, 0.1124], ["Mo", 0.3294, 0.9891, 0.052], ["S", 0.9984, 0.6579, 0.9926], ["S", 0.996, 0.6567, 0.1141], ["Mo", 0.1633, 0.1579, 0.0521], ["S", 0.8311, 0.8236, 0.9913], ["S", 0.8301, 0.8254, 0.1129], ["Mo", 0.3303, 0.4916, 0.0524], ["S", 0.9977, 0.1591, 0.9913], ["S", 0.9969, 0.1581, 0.1125], ["Mo", 0.4967, 0.8226, 0.0517], ["S", 0.1637, 0.4925, 0.9921], ["S", 0.1635, 0.4899, 0.1133], ["Mo", 0.4974, 0.3259, 0.0516], ["S", 0.1627, 0.9898, 0.9922], ["S", 0.1643, 0.9916, 0.113], ["Mo", 0.6643, 0.6586, 0.0524], ["S", 0.3302, 0.3258, 0.9917], ["S", 0.3309, 0.3248, 0.1126], ["Mo", 0.8319, 0.9909, 0.0514], ["S", 0.4976, 0.6568, 0.9913], ["S", 0.4973, 0.658, 0.1128], ["Mo", 0.665, 0.1578, 0.0508], ["S", 0.3285, 0.8206, 0.9923], ["S", 0.3316, 0.8248, 0.1131], ["Mo", 0.8307, 0.4905, 0.0525], ["S", 0.4951, 0.1567, 0.9913], ["S", 0.4975, 0.1584, 0.1114], ["Mo", 0.9963, 0.8237, 0.0529], ["S", 0.6654, 0.4937, 0.9921], ["S", 0.6635, 0.4911, 0.1131], ["Mo", 0.9974, 0.3247, 0.0521], ["S", 0.6643, 0.99, 0.9907], ["S", 0.6645, 0.9902, 0.1106], ["O", 0.2986, 0.6602, 0.6796], ["O", 0.2199, 0.579, 0.3026], ["O", 0.698, 0.0653, 0.7731], ["O", 0.3684, 0.2536, 0.3547], ["N", 0.9576, 0.4775, 0.3633], ["Ca", 0.035, 0.1375, 0.5911], ["Ca", 0.8928, 0.535, 0.6647], ["O", 0.0425, 0.0237, 0.8858], ["Ta", 0.7544, 0.9854, 0.7004], ["Ta", 0.7552, 0.466, 0.8448], ["Ta", 0.8636, 0.513, 0.4182], ["O", 0.0642, 0.3479, 0.4876], ["Ta", 0.6457, 0.9846, 0.3967], ["O", 0.668, 0.3537, 0.669], ["Ta", 0.4312, 0.3635, 0.5449], ["O", 0.8453, 0.1824, 0.5565], ["Ta", 0.173, 0.1828, 0.3496], ["Ta", 0.2833, 0.0365, 0.7526], ["O", 0.4366, 0.6785, 0.5797], ["N", 0.3822, 0.922, 0.7344], ["N", 0.8118, 0.3902, 0.476], ["O", 0.2503, 0.3204, 0.5586], ["O", 0.7272, 0.4179, 0.7771], ["O", 0.3262, 0.2021, 0.88], ["Ta", 0.4996, 0.6963, 0.5123], ["O", 0.7806, 0.9218, 0.365], ["Ta", 0.092, 0.2402, 0.7302], ["O", 0.6037, 0.8601, 0.4572], ["N", 0.1906, 0.9008, 0.8082], ["Ta", 0.0507, 0.3992, 0.3211], ["O", 0.6949, 0.1169, 0.3333], ["Ta", 0.8723, 0.9088, 0.3064], ["O", 0.141, 0.1301, 0.4249], ["Ta", 0.4798, 0.1466, 0.8749], ["O", 0.1565, 0.6211, 0.8216], ["O", 0.1212, 0.9464, 0.6954], ["N", 0.5055, 0.5328, 0.4964], ["O", 0.5082, 0.8344, 0.3452], ["Ca", 0.6156, 0.1962, 0.735], ["O", 0.9902, 0.1893, 0.8151], ["O", 0.6965, 0.4681, 0.3815], ["O", 0.6219, 0.1012, 0.2126], ["Ta", 0.4539, 0.0724, 0.4811], ["N", 0.6039, 0.0737, 0.8725], ["O", 0.8222, 0.7263, 0.2901], ["Ta", 0.7785, 0.1253, 0.8377], ["N", 0.8002, 0.1228, 0.4396], ["O", 0.8975, 0.775, 0.7957], ["O", 0.5265, 0.7373, 0.8138], ["O", 0.3318, 0.9552, 0.8952], ["N", 0.1515, 0.4217, 0.7555], ["Ca", 0.3036, 0.4872, 0.6284], ["N", 0.5114, 0.0497, 0.4149], ["N", 0.8733, 0.3344, 0.8425], ["N", 0.5205, 0.4829, 0.6029], ["O", 0.6246, 0.0427, 0.6649], ["O", 0.3746, 0.545, 0.3873], ["O", 0.5819, 0.0572, 0.5253], ["O", 0.2264, 0.7213, 0.3978], ["Ta", 0.9341, 0.395, 0.5279], ["Ta", 0.4972, 0.3463, 0.6578], ["Ta", 0.7621, 0.157, 0.2653], ["N", 0.1918, 0.1574, 0.7731], ["N", 0.8272, 0.0195, 0.2534], ["O", 0.6867, 0.8411, 0.5456], ["O", 0.9957, 0.697, 0.4464], ["Ca", 0.8264, 0.5227, 0.2918], ["Ta", 0.1647, 0.9084, 0.6248], ["N", 0.775, 0.8705, 0.754], ["Ca", 0.6549, 0.1958, 0.6003], ["O", 0.9342, 0.6151, 0.8622], ["N", 0.9405, 0.0443, 0.5002], ["Ta", 0.7581, 0.0189, 0.5097], ["O", 0.6204, 0.335, 0.8917], ["O", 0.3965, 0.1659, 0.6957], ["Ta", 0.0452, 0.7191, 0.8017], ["O", 0.4387, 0.4457, 0.7014], ["Ca", 0.5522, 0.2193, 0.3517], ["N", 0.1943, 0.3747, 0.8704], ["Ca", 0.6601, 0.7211, 0.6225], ["Ca", 0.0716, 0.9424, 0.4838], ["Ca", 0.483, 0.4326, 0.4161], ["N", 0.8703, 0.9361, 0.6601], ["Ta", 0.3404, 0.674, 0.3589], ["Ta", 0.4218, 0.8529, 0.6741], ["Ca", 0.3924, 0.849, 0.8252], ["O", 0.3377, 0.9113, 0.6193], ["O", 0.4504, 0.1428, 0.8017], ["N", 0.2677, 0.9105, 0.4918], ["Ta", 0.1677, 0.1848, 0.8476], ["O", 0.1306, 0.0019, 0.573], ["O", 0.5683, 0.8, 0.6879], ["O", 0.0813, 0.5878, 0.5248], ["O", 0.6542, 0.3012, 0.2729], ["O", 0.7756, 0.6568, 0.6829], ["O", 0.1905, 0.3211, 0.2911], ["O", 0.1604, 0.2634, 0.6631], ["O", 0.334, 0.6795, 0.4809], ["O", 0.4572, 0.2274, 0.5902], ["O", 0.9039, 0.1813, 0.7084], ["N", 0.6694, 0.5955, 0.8507], ["O", 0.451, 0.2455, 0.4822], ["O", 0.0078, 0.6875, 0.7304], ["Ca", 0.4014, 0.5939, 0.745], ["Ta", 0.901, 0.8167, 0.7153], ["Ta", 0.1893, 0.7222, 0.4719], ["O", 0.029, 0.732, 0.6166], ["N", 0.0378, 0.2545, 0.3687], ["Ta", 0.0744, 0.4168, 0.8247], ["O", 0.866, 0.4099, 0.5919], ["N", 0.069, 0.0062, 0.3186], ["N", 0.9244, 0.3383, 0.264], ["O", 0.7827, 0.9501, 0.864], ["Ta", 0.0042, 0.1936, 0.4444], ["Ta", 0.7134, 0.7847, 0.8227], ["H", 0.598, 0.274, 0.2416], ["H", 0.8667, 0.0238, 0.2169], ["H", 0.2596, 0.3624, 0.2641], ["H", 0.6035, 0.0307, 0.1863], ["H", 0.9412, 0.9871, 0.8826], ["H", 0.2365, 0.9386, 0.8964], ["H", 0.2666, 0.4363, 0.8972], ["H", 0.5741, 0.5452, 0.8691]]}, "structure_after_r2scan": {"lattice_angstrom": [[11.0, 0.0, 0.0], [-5.5, 9.526, 0.0], [0.0, 0.0, 25.643]], "sites_fractional": [["Mo", 0.1664, 0.6603, 0.0519], ["S", 0.8344, 0.3284, 0.9888], ["S", 0.8318, 0.3257, 0.1111], ["Mo", 0.3329, 0.9929, 0.0501], ["S", 0.0012, 0.6607, 0.9901], ["S", 0.9989, 0.6603, 0.1122], ["Mo", 0.1672, 0.1609, 0.0502], ["S", 0.8341, 0.8265, 0.9893], ["S", 0.8343, 0.8284, 0.1116], ["Mo", 0.333, 0.4941, 0.0511], ["S", 0.0004, 0.1619, 0.9892], ["S", 0.0002, 0.1603, 0.1112], ["Mo", 0.4995, 0.8263, 0.0505], ["S", 0.1664, 0.4952, 0.9904], ["S", 0.1656, 0.4926, 0.1122], ["Mo", 0.5002, 0.3288, 0.0498], ["S", 0.1667, 0.9931, 0.9897], ["S", 0.1677, 0.9945, 0.1113], ["Mo", 0.6673, 0.6615, 0.0509], ["S", 0.3332, 0.3296, 0.9897], ["S", 0.3337, 0.3269, 0.1114], ["Mo", 0.8345, 0.9937, 0.0499], ["S", 0.4999, 0.66, 0.9896], ["S", 0.5002, 0.6608, 0.1118], ["Mo", 0.6673, 0.1607, 0.0492], ["S", 0.3317, 0.8237, 0.9905], ["S", 0.3344, 0.8284, 0.112], ["Mo", 0.8334, 0.4938, 0.0507], ["S", 0.4987, 0.1605, 0.9887], ["S", 0.5006, 0.1615, 0.1099], ["Mo", 0.0004, 0.8273, 0.0508], ["S", 0.6684, 0.497, 0.99], ["S", 0.6663, 0.4937, 0.1115], ["Mo", 0.9995, 0.3272, 0.0506], ["S", 0.6666, 0.9921, 0.989], ["S", 0.6678, 0.9937, 0.1096], ["O", 0.2984, 0.6552, 0.6784], ["O", 0.219, 0.5812, 0.3026], ["O", 0.6714, 0.0468, 0.7773], ["O", 0.3698, 0.2552, 0.3537], ["N", 0.9592, 0.4756, 0.3664], ["Ca", 0.0332, 0.1324, 0.5902], ["Ca", 0.894, 0.5343, 0.6648], ["O", 0.039, 0.0206, 0.8878], ["Ta", 0.7524, 0.978, 0.7015], ["Ta", 0.7428, 0.4945, 0.8424], ["Ta", 0.8641, 0.5152, 0.4199], ["O", 0.0634, 0.3475, 0.4876], ["Ta", 0.6447, 0.9796, 0.3964], ["O", 0.6693, 0.3503, 0.6691], ["Ta", 0.4316, 0.3597, 0.544], ["O", 0.8444, 0.1791, 0.5557], ["Ta", 0.1738, 0.1838, 0.349], ["Ta", 0.2771, 0.0317, 0.753], ["O", 0.438, 0.6755, 0.5807], ["N", 0.3648, 0.9125, 0.7322], ["N", 0.8104, 0.3926, 0.4779], ["O", 0.2513, 0.3165, 0.5592], ["O", 0.7008, 0.4234, 0.7774], ["O", 0.3269, 0.201, 0.8823], ["Ta", 0.4994, 0.6949, 0.513], ["O", 0.782, 0.9174, 0.3658], ["Ta", 0.0852, 0.2318, 0.7312], ["O", 0.6041, 0.8561, 0.4564], ["N", 0.1726, 0.9004, 0.8104], ["Ta", 0.0519, 0.4004, 0.3221], ["O", 0.6936, 0.1139, 0.334], ["Ta", 0.8722, 0.9082, 0.3063], ["O", 0.1424, 0.1316, 0.4238], ["Ta", 0.4868, 0.1549, 0.8759], ["O", 0.1574, 0.6199, 0.8197], ["O", 0.1173, 0.9464, 0.6962], ["N", 0.5023, 0.5296, 0.4961], ["O", 0.5088, 0.8286, 0.3456], ["Ca", 0.6216, 0.2039, 0.7381], ["O", 0.9889, 0.1824, 0.8183], ["O", 0.6984, 0.4691, 0.3814], ["O", 0.6249, 0.1049, 0.2116], ["Ta", 0.4552, 0.0702, 0.4821], ["N", 0.6223, 0.0958, 0.8787], ["O", 0.8251, 0.7273, 0.2899], ["Ta", 0.7797, 0.1288, 0.836], ["N", 0.8006, 0.1201, 0.4391], ["O", 0.8615, 0.7273, 0.7962], ["O", 0.5272, 0.7442, 0.81], ["O", 0.3418, 0.9576, 0.8929], ["N", 0.1471, 0.4151, 0.7541], ["Ca", 0.2996, 0.4806, 0.6282], ["N", 0.5122, 0.0454, 0.4159], ["N", 0.8733, 0.3344, 0.8295], ["N", 0.528, 0.4781, 0.6011], ["O", 0.6206, 0.0367, 0.6665], ["O", 0.3598, 0.5346, 0.3874], ["O", 0.5815, 0.0528, 0.5259], ["O", 0.2265, 0.7249, 0.398], ["Ta", 0.9354, 0.3943, 0.5282], ["Ta", 0.4982, 0.3426, 0.6573], ["Ta", 0.7617, 0.1593, 0.2665], ["N", 0.194, 0.1588, 0.7742], ["N", 0.8264, 0.0211, 0.2544], ["O", 0.6864, 0.8383, 0.5454], ["O", 0.9964, 0.6994, 0.4472], ["Ca", 0.8236, 0.5221, 0.2957], ["Ta", 0.169, 0.9095, 0.6261], ["N", 0.7969, 0.8837, 0.7575], ["Ca", 0.6566, 0.1909, 0.6014], ["O", 0.9322, 0.6081, 0.865], ["N", 0.9427, 0.0445, 0.4995], ["Ta", 0.759, 0.0164, 0.5089], ["O", 0.6257, 0.3495, 0.8882], ["O", 0.3934, 0.165, 0.6973], ["Ta", 0.0436, 0.7114, 0.8041], ["O", 0.4338, 0.4439, 0.6974], ["Ca", 0.5502, 0.2155, 0.3535], ["N", 0.189, 0.3689, 0.8715], ["Ca", 0.6569, 0.716, 0.6231], ["Ca", 0.0718, 0.9408, 0.4834], ["Ca", 0.4839, 0.4362, 0.4145], ["N", 0.8654, 0.9301, 0.6604], ["Ta", 0.3369, 0.6723, 0.3596], ["Ta", 0.4198, 0.8489, 0.6738], ["Ca", 0.4219, 0.8781, 0.8198], ["O", 0.3381, 0.9039, 0.6176], ["O", 0.4471, 0.1267, 0.803], ["N", 0.2679, 0.9109, 0.4924], ["Ta", 0.1669, 0.1812, 0.8491], ["O", 0.1302, 0.9977, 0.5736], ["O", 0.5668, 0.7949, 0.6913], ["O", 0.0812, 0.5874, 0.5252], ["O", 0.6549, 0.2982, 0.2744], ["O", 0.772, 0.6527, 0.6835], ["O", 0.1923, 0.323, 0.2908], ["O", 0.1468, 0.2565, 0.6633], ["O", 0.3365, 0.6827, 0.481], ["O", 0.4524, 0.2203, 0.5917], ["O", 0.893, 0.174, 0.7144], ["N", 0.6518, 0.6068, 0.8595], ["O", 0.4541, 0.2445, 0.4822], ["O", 0.0064, 0.6884, 0.7318], ["Ca", 0.3969, 0.5887, 0.7447], ["Ta", 0.9007, 0.8084, 0.7169], ["Ta", 0.1897, 0.7224, 0.4721], ["O", 0.0313, 0.7336, 0.6192], ["N", 0.0357, 0.2517, 0.3682], ["Ta", 0.0741, 0.416, 0.8225], ["O", 0.8724, 0.4061, 0.5938], ["N", 0.0695, 0.0081, 0.3171], ["N", 0.925, 0.3401, 0.2654], ["O", 0.7758, 0.9489, 0.8666], ["Ta", 0.0044, 0.1932, 0.4441], ["Ta", 0.7105, 0.7903, 0.8238], ["H", 0.5968, 0.2717, 0.2436], ["H", 0.8771, 0.0354, 0.2194], ["H", 0.2769, 0.3826, 0.2719], ["H", 0.6098, 0.0293, 0.1884], ["H", 0.9383, 0.9891, 0.8851], ["H", 0.247, 0.9381, 0.8854], ["H", 0.2728, 0.439, 0.8928], ["H", 0.5645, 0.5637, 0.8823]]}, "definitions": "The barrier for holes is the channel's valence edge less the insulator's, and that for electrons is the insulator's conduction edge less the channel's. By our own rule, the glass's valence edge passes over one filled level for every 20 anions, which in oxides usually puts it 0.2 to 0.7 eV under the highest, and with nitrogen can put it further. Its conduction edge passes over up to as many empty levels that are spread over fewer than ten atoms.", "run_times": ["r²SCAN and HSE06 on the channel in our DFT code, 2 runs (3 to 12 atoms): 8 to 30 s each on 16 vCPUs (AMD EPYC, Intel Xeon).", "melt, quench and vibrations of the glass with PET-MAD, 6 runs (103 atoms): 1,207 to 2,504 s each on 4 vCPUs (AMD EPYC, Intel Xeon).", "r²SCAN relaxation of the glass in our DFT code, 6 runs (103 atoms): 112 to 318 s each on 16 vCPUs (AMD EPYC, Intel Xeon).", "levels of the glass in our DFT code, once with HSE06 and twice with dielectric-dependent PBE0, 6 runs (103 atoms): 246 to 1,634 s each on 16 vCPUs (AMD EPYC, Intel Xeon).", "melt and quench of the film with PET-MAD, 16 runs (123 atoms): 855 to 2,671 s each on 4 vCPUs (AMD EPYC, Intel Xeon).", "relaxation of the sheet on the film with PET-MAD and D3, 16 runs (159 atoms): 214 to 642 s each on 4 vCPUs (AMD EPYC, Intel Xeon).", "r²SCAN+rVV10 relaxation of the stack in our DFT code, 16 runs (159 atoms): 57 to 133 s each on 16 vCPUs (AMD EPYC, Intel Xeon)."]}